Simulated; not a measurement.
{"formula": "C13H10FNO", "space_group": "P-1", "property": "electric field gradients and quadrupole couplings", "method": {"name": "r²SCAN+rVV10", "program": "dft", "known_error": "In our tests on 74 crystals, 83 quadrupole couplings of various elements lay typically 10% from the measured ones, and within 25% four times in five, though small ones can be far off."}, "notes": ["The gradients are for atoms at rest. Vzz is the tensor's principal value of largest size. A coupling is the size of eQVzz/h, for the isotope's tabulated quadrupole moment Q (Stone, IAEA, INDC(NDS)-0833, 2021). A site's number counts its element's sites in the structure's order.", "Our tests had no ²H, and no ¹⁴N in a molecule. Where water or a CH₃, NH₃ or NH₄ group turns, a measured coupling is an average, and can be far smaller.", "The remaining notes are on the crystal's structure and ground state.", "In a crystal of molecules, the gap in r²SCAN+rVV10 was typically 35 to 45% narrower than by G₀W₀ in our tests."], "caution": "Some of these results are doubtful; see the notes after them.", "values": {"sites": {"C1": {"Vzz_1e21_V_per_m2": -4.33, "asymmetry": 0.99}, "C2": {"Vzz_1e21_V_per_m2": 2.56, "asymmetry": 0.16}, "C3": {"Vzz_1e21_V_per_m2": 2.34, "asymmetry": 0.15}, "C4": {"Vzz_1e21_V_per_m2": -2.82, "asymmetry": 0.08}, "C5": {"Vzz_1e21_V_per_m2": 3.01, "asymmetry": 0.13}, "C6": {"Vzz_1e21_V_per_m2": 3.19, "asymmetry": 0.05}, "C7": {"Vzz_1e21_V_per_m2": 2.25, "asymmetry": 0.2}, "C8": {"Vzz_1e21_V_per_m2": 2.75, "asymmetry": 0.31}, "C9": {"Vzz_1e21_V_per_m2": 3.05, "asymmetry": 0.1}, "C10": {"Vzz_1e21_V_per_m2": 3.37, "asymmetry": 0.12}, "C11": {"Vzz_1e21_V_per_m2": 2.27, "asymmetry": 0.61}, "C12": {"Vzz_1e21_V_per_m2": 3.25, "asymmetry": 0.63}, "C13": {"Vzz_1e21_V_per_m2": 3.2, "asymmetry": 0.14}, "H1": {"Vzz_1e21_V_per_m2": 3.32, "asymmetry": 0.19, "isotope": "2H", "quadrupole_coupling_size_MHz": 0.229, "highest_NQR_line_MHz": 0.183}, "H2": {"Vzz_1e21_V_per_m2": 2.82, "asymmetry": 0.07, "isotope": "2H", "quadrupole_coupling_size_MHz": 0.195, "highest_NQR_line_MHz": 0.15}, "H3": {"Vzz_1e21_V_per_m2": 2.85, "asymmetry": 0.05, "isotope": "2H", "quadrupole_coupling_size_MHz": 0.197, "highest_NQR_line_MHz": 0.15}, "H4": {"Vzz_1e21_V_per_m2": 2.81, "asymmetry": 0.08, "isotope": "2H", "quadrupole_coupling_size_MHz": 0.194, "highest_NQR_line_MHz": 0.15}, "H5": {"Vzz_1e21_V_per_m2": 2.88, "asymmetry": 0.05, "isotope": "2H", "quadrupole_coupling_size_MHz": 0.199, "highest_NQR_line_MHz": 0.152}, "H6": {"Vzz_1e21_V_per_m2": 2.87, "asymmetry": 0.06, "isotope": "2H", "quadrupole_coupling_size_MHz": 0.198, "highest_NQR_line_MHz": 0.152}, "H7": {"Vzz_1e21_V_per_m2": 2.85, "asymmetry": 0.04, "isotope": "2H", "quadrupole_coupling_size_MHz": 0.197, "highest_NQR_line_MHz": 0.15}, "H8": {"Vzz_1e21_V_per_m2": 2.92, "asymmetry": 0.06, "isotope": "2H", "quadrupole_coupling_size_MHz": 0.202, "highest_NQR_line_MHz": 0.154}, "H9": {"Vzz_1e21_V_per_m2": 2.89, "asymmetry": 0.05, "isotope": "2H", "quadrupole_coupling_size_MHz": 0.2, "highest_NQR_line_MHz": 0.152}, "H10": {"Vzz_1e21_V_per_m2": 2.88, "asymmetry": 0.06, "isotope": "2H", "quadrupole_coupling_size_MHz": 0.199, "highest_NQR_line_MHz": 0.152}, "O": {"Vzz_1e21_V_per_m2": -15.2, "asymmetry": 0.27, "isotope": "17O", "quadrupole_coupling_size_MHz": 9.4, "highest_NQR_line_MHz": 2.78}, "N": {"Vzz_1e21_V_per_m2": -7.36, "asymmetry": 0.26, "Vzz_axis": "at 87° to the line to its nearest atom, an H", "isotope": "14N", "quadrupole_coupling_size_MHz": 3.64, "highest_NQR_line_MHz": 2.97}, "F": {"Vzz_1e21_V_per_m2": 27.2, "asymmetry": 0.15}}}, "structure": {"cell": {"a": 5.35, "b": 7.398, "c": 12.704, "alpha": 71.47, "beta": 81.09, "gamma": 89.67}, "sites": [["C", "2i", 0.0413, 0.2244, 0.3671], ["C", "2i", 0.0725, 0.6851, 0.8156], ["C", "2i", 0.1273, 0.6917, 0.704], ["C", "2i", 0.149, 0.2393, 0.1453], ["C", "2i", 0.204, 0.1854, 0.8162], ["C", "2i", 0.212, 0.194, 0.7047], ["C", "2i", 0.2607, 0.147, 0.3312], ["C", "2i", 0.3155, 0.1545, 0.2194], ["C", "2i", 0.378, 0.6413, 0.3444], ["C", "2i", 0.3839, 0.6523, 0.233], ["C", "2i", 0.4071, 0.2617, 0.8479], ["C", "2i", 0.4179, 0.2525, 0.9659], ["C", "2i", 0.4201, 0.2812, 0.6244], ["H", "2i", 0.0316, 0.2643, 0.995], ["H", "2i", 0.0411, 0.1154, 0.878], ["H", "2i", 0.0562, 0.1315, 0.6809], ["H", "2i", 0.2044, 0.6243, 0.8727], ["H", "2i", 0.2151, 0.574, 0.4067], ["H", "2i", 0.2967, 0.6307, 0.6736], ["H", "2i", 0.228, 0.5935, 0.2073], ["H", "2i", 0.3859, 0.0789, 0.39], ["H", "2i", 0.425, 0.2879, 0.5376], ["H", "2i", 0.4849, 0.0927, 0.1905], ["O", "2i", 0.3779, 0.7459, 0.0006], ["N", "2i", 0.1892, 0.2453, 0.0321], ["F", "2i", 0.0101, 0.7814, 0.5239]], "relaxed_in": "r²SCAN+rVV10", "starting_structure": "a measured one from the Crystallography Open Database"}, "ground_state": {"method": "r²SCAN+rVV10", "program": "dft", "energy_above_hull_meV_per_atom": 219, "magnetic_order": "none"}, "notes_on_the_results": {"notes": ["By Löwdin's projections, N's p orbital along the axis of Vzz holds 1.59 electrons, and the two across it 1.24 each on average. These counts move charge from anions to cations, so they compare only between sites with like neighbours, and to about 0.03 electron. In our tests such counts followed large changes of a gradient, but not always those of about 10%.", "Where the asymmetry is near 1, Vzz's sign and axis say little.", "The remaining notes are on the crystal's structure and ground state.", "Its volume ends 8% smaller than in the measured structure from which it began. The calculation leaves out thermal and zero-point expansion."]}, "run_times": {"this_property": ["r²SCAN+rVV10 single point with electric field gradients (52 atoms, 96 k-points): 24 s on 16 vCPUs (AMD EPYC).", "r²SCAN+rVV10 single point (52 atoms, 96 k-points): 28 s on 16 vCPUs (AMD EPYC).", "Together these used 14 vCPU-minutes."]}}